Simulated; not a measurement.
{"material": "amorphous SiO₂/largely crystalline HfO₂ with an oxide layer of 75% Li and 25% Mo", "family": "dipole layers between amorphous silica and largely crystalline hafnia", "design": {"dopant": "Mo", "codopant": "Li", "share": 75}, "added_cations_1e14_per_cm2": {"Li": 5.44, "Mo": 1.81}, "method": "Learned potentials made this structure. NEP89 quenched the two films, and PET-MAD relaxed them, and then, with every mass set to 25 u, melted the middle of the stack at 5000 K, held it at 3200 K for 4.5 ps, cooled it to 1400 K in 9 ps and then to 100 K, and relaxed it. r²SCAN at 500 eV (PAW, Γ point, dipole correction) then relaxed it for up to 12 steps, towards 0.12 eV/Å. Atoms tagged 0 stayed where the potentials put them, and those tagged 2 moved as one body. The undoped stacks' and crystalline oxides' values were calculated beforehand in the DFT code, with the same PAW files. A threshold shift is the vacuum step of a blank, which is the same stack with a layer of HfO₂, less this stack's.", "check_against_measurements": "This method missed its check: for six elements, differences between mean shifts were 0.32 V off, where 0.25 was allowed and predicting no change gives 0.44. That supports a large change's direction, and not its size. The other quantities are unchecked. No measured shift was compared for Li. No measured shift was compared for Mo.", "limits": "There is no silicon channel, gate metal or fixed charge, and the layer was put at the interface by hand. The potentials have no explicit long-range electrostatics. PET-MAD's energies favour large dipoles more than r²SCAN's do, so it probably exaggerates differences between layers. The slab's free faces can set its gap. The melt's height is fixed by an assumed volume for each oxide, which the added thickness mostly repeats.", "note": "This is one small glass. Its step scatters from glass to glass by 0.6 to 1.2 V, depending on the layer, so only the mean of many is a prediction. A state's shares are as the DFT code divides it among the atoms, and another division would give other shares.", "zero_of_the_shifts": "The blank only adds HfO₂ to HfO₂, which should shift nothing, yet its vacuum step lies 0.26 ± 0.05 V from that of the stack with no layer, for an unknown cause. So the zero of these shifts is unsure by about that much, and those from the blank were mostly more negative than the measured ones.", "threshold_shift_of_all_cells_V": {"mean": -0.818, "standard_error": 0.082, "cells": 128, "mean_from_the_stack_with_no_layer": -0.553}, "r2SCAN": {"vacuum_step_hafnia_less_silica_eV": -1.272, "slab_gap_eV": 2.863, "highest_filled_state_shares": {"O": 0.95, "Si": 0.0, "Hf": 0.04, "Mo": 0.0, "Li": 0.0}, "lowest_empty_state_shares": {"O": 0.38, "Si": 0.01, "Hf": 0.02, "Mo": 0.58, "Li": 0.01}, "threshold_shift_V": -0.151, "largest_force_left_eV_per_angstrom": 0.105, "dopants": {"Li": {"effective_coordination_number": 3.27, "oxygen_bond_angstrom": 1.961, "share_of_its_oxygens_on_Si": 0.31, "share_of_its_oxygens_on_Hf": 0.62}, "Mo": {"effective_coordination_number": 4.31, "oxygen_bond_angstrom": 1.825, "share_of_its_oxygens_on_Si": 0.3, "share_of_its_oxygens_on_Hf": 0.4}}, "Si_O_Si_bridges": 44, "oxygens_on_one_Si": 8, "O_O_bonds": 0}, "structure_from_the_learned_potentials": {"cell_angstrom": [10.5, 10.5, 28.0], "elements": "O O Si O O O O O O Si Si O Si Si Si O O O Si O O O Si O O O Si Si O O Si O O O Si O Si O O Si O O O O O Si O Si O Si Si O O Si Si Si O O O O O Si O O O O Si Si O O O O Hf Hf O Hf O O Hf O Hf O O Hf Hf O Hf O Hf O O O O O O Hf O O O O O Hf O Hf O O Hf Hf O O Hf O O O O O O O O O Hf O O O O Hf O O Hf Hf Hf O O Hf O Hf Hf O O O O O Hf O Mo O O Li O Mo O O Li Li Li Li O O O Li O", "tags": "10000100011111010100010000011110100100011101110110011100100100010010101011121212111122212122221111112211112121212221212212112212111122222222112211111111111111111", "positions_angstrom": [[5.335, 4.397, 10.074], [2.27, 1.735, 8.28], [4.449, 5.534, 6.082], [8.019, 7.15, 5.09], [8.524, 3.012, 6.314], [0.042, 5.298, 10.343], [5.318, 6.712, 5.342], [0.569, 9.319, 8.53], [6.514, 10.289, 7.58], [2.652, 0.677, 9.522], [1.922, 8.846, 11.188], [5.719, 8.467, 9.511], [0.094, 3.047, 12.493], [0.125, 8.487, 13.942], [6.81, 8.898, 8.398], [10.229, 2.712, 10.906], [5.598, 1.404, 5.717], [8.324, 9.054, 9.029], [6.651, 0.181, 5.982], [6.735, 7.722, 7.288], [9.37, 0.597, 7.734], [4.094, 0.822, 13.09], [8.494, 4.187, 7.427], [1.124, 5.967, 8.205], [9.398, 8.479, 6.781], [2.342, 7.92, 7.059], [1.857, 1.486, 6.692], [9.664, 3.963, 10.037], [3.718, 1.446, 10.445], [4.08, 4.316, 12.369], [8.185, 4.896, 12.256], [7.057, 4.287, 8.127], [2.215, 4.234, 14.943], [2.818, 5.676, 5.988], [5.484, 4.293, 8.472], [0.447, 1.887, 13.49], [4.62, 2.615, 6.215], [8.17, 0.663, 5.545], [8.886, 5.684, 7.011], [5.161, 8.73, 11.02], [1.048, 8.767, 12.577], [5.898, 7.775, 12.065], [1.88, 10.378, 6.46], [3.536, 8.613, 11.276], [1.508, 3.859, 12.344], [1.303, 6.126, 9.806], [4.791, 5.529, 7.678], [2.628, 4.959, 12.074], [5.61, 10.279, 11.243], [1.972, 9.331, 7.694], [1.638, 6.504, 6.739], [8.247, 4.444, 10.674], [9.028, 8.77, 13.769], [5.474, 3.945, 11.628], [9.27, 1.555, 6.41], [6.573, 7.714, 5.668], [1.314, 7.672, 10.26], [0.367, 1.914, 6.133], [4.869, 4.063, 5.483], [5.757, 2.354, 11.706], [4.868, 2.918, 7.816], [9.285, 6.987, 6.128], [3.149, 9.836, 8.686], [6.609, 4.586, 12.581], [9.59, 3.572, 8.455], [6.321, 9.27, 5.195], [4.782, 1.089, 11.625], [9.541, 9.507, 8.037], [1.697, 10.41, 10.672], [3.066, 2.214, 5.895], [2.607, 5.475, 10.53], [0.346, 6.641, 5.737], [4.972, 4.707, 18.777], [8.468, 4.34, 18.744], [8.601, 2.89, 17.24], [3.245, 0.754, 21.373], [6.553, 8.569, 18.393], [8.494, 9.845, 20.894], [4.948, 9.788, 18.852], [6.743, 7.44, 22.907], [10.26, 1.778, 17.711], [6.258, 1.419, 15.507], [8.585, 5.688, 17.253], [6.927, 1.644, 17.437], [10.244, 6.001, 21.384], [3.24, 4.627, 22.858], [8.498, 3.337, 22.48], [8.707, 8.249, 17.052], [4.996, 8.588, 22.478], [5.27, 5.797, 17.152], [1.496, 7.117, 21.092], [4.993, 1.872, 21.087], [4.995, 7.12, 21.089], [3.242, 9.878, 22.841], [8.625, 0.387, 17.158], [8.522, 9.567, 18.73], [10.329, 5.757, 19.201], [10.182, 0.483, 19.253], [4.996, 0.852, 17.602], [1.399, 8.183, 17.246], [10.243, 7.44, 22.907], [3.244, 6.0, 21.384], [4.106, 9.621, 15.654], [1.52, 4.417, 18.663], [6.172, 9.76, 14.011], [6.934, 0.504, 19.214], [6.744, 6.004, 21.381], [3.063, 1.672, 17.389], [10.248, 2.187, 22.901], [1.43, 0.377, 17.302], [8.494, 8.591, 22.479], [9.346, 4.006, 12.998], [8.499, 4.596, 20.901], [1.498, 1.871, 21.082], [1.49, 9.843, 20.894], [3.519, 1.655, 15.471], [6.747, 9.883, 22.85], [10.217, 8.448, 19.119], [5.0, 9.844, 20.895], [10.249, 4.629, 22.858], [1.57, 9.492, 18.799], [3.244, 2.184, 22.907], [6.837, 5.801, 19.236], [3.437, 8.578, 18.711], [4.99, 4.593, 20.902], [4.994, 3.336, 22.482], [1.192, 5.594, 16.945], [6.745, 4.63, 22.852], [7.252, 7.862, 13.521], [6.98, 6.919, 17.239], [10.292, 7.059, 17.595], [3.158, 5.731, 19.218], [8.493, 7.12, 21.09], [10.246, 0.752, 21.374], [6.744, 2.19, 22.903], [1.495, 8.587, 22.479], [6.744, 0.754, 21.376], [3.247, 7.437, 22.91], [10.244, 9.881, 22.849], [8.496, 1.871, 21.088], [3.133, 0.538, 19.268], [1.37, 2.902, 17.226], [1.497, 3.336, 22.48], [1.495, 4.592, 20.899], [1.911, 5.913, 15.031], [0.352, 7.025, 14.695], [10.257, 3.256, 19.104], [3.066, 7.077, 17.667], [3.31, 6.752, 15.593], [4.948, 0.35, 14.756], [8.351, 6.425, 12.676], [6.521, 3.318, 18.541], [2.004, 9.489, 15.957], [9.21, 9.759, 15.627], [2.153, 2.421, 14.32], [0.922, 0.23, 13.29], [3.491, 3.362, 18.428], [2.338, 6.152, 13.159], [6.642, 7.103, 15.239], [5.05, 6.069, 15.3], [0.568, 9.691, 14.884]]}, "structure_after_r2SCAN": {"cell_angstrom": [10.5, 10.5, 28.0], "elements": "O O Si O O O O O O Si Si O Si Si Si O O O Si O O O Si O O O Si Si O O Si O O O Si O Si O O Si O O O O O Si O Si O Si Si O O Si Si Si O O O O O Si O O O O Si Si O O O O Hf Hf O Hf O O Hf O Hf O O Hf Hf O Hf O Hf O O O O O O Hf O O O O O Hf O Hf O O Hf Hf O O Hf O O O O O O O O O Hf O O O O Hf O O Hf Hf Hf O O Hf O Hf Hf O O O O O Hf O Mo O O Li O Mo O O Li Li Li Li O O O Li O", "tags": "10000100011111010100010000011110100100011101110110011100100100010010101011121212111122212122221111112211112121212221212212112212111122222222112211111111111111111", "positions_angstrom": [[5.329, 4.444, 10.06], [2.27, 1.735, 8.28], [4.449, 5.534, 6.082], [8.019, 7.15, 5.09], [8.524, 3.012, 6.314], [-0.029, 5.435, 10.312], [5.318, 6.712, 5.342], [0.569, 9.319, 8.53], [6.514, 10.289, 7.58], [2.713, 0.707, 9.504], [2.056, 8.909, 11.136], [5.73, 8.417, 9.48], [0.116, 3.229, 12.578], [0.414, 8.714, 13.92], [6.81, 8.898, 8.398], [10.383, 2.886, 10.965], [5.598, 1.404, 5.717], [8.325, 9.056, 9.03], [6.651, 0.181, 5.982], [6.735, 7.722, 7.288], [9.37, 0.597, 7.734], [4.327, 0.794, 13.024], [8.494, 4.187, 7.427], [1.124, 5.967, 8.205], [9.398, 8.479, 6.781], [2.342, 7.92, 7.059], [1.857, 1.486, 6.692], [9.688, 4.029, 10.034], [3.808, 1.46, 10.407], [4.034, 4.235, 12.293], [8.17, 4.969, 12.226], [7.057, 4.287, 8.127], [3.11, 4.705, 14.903], [2.818, 5.676, 5.988], [5.484, 4.293, 8.472], [0.576, 2.075, 13.547], [4.62, 2.615, 6.215], [8.17, 0.663, 5.545], [8.886, 5.684, 7.011], [5.269, 8.799, 10.986], [1.299, 8.874, 12.554], [6.01, 7.91, 12.073], [1.88, 10.378, 6.46], [3.659, 8.719, 11.221], [1.442, 4.206, 12.6], [1.298, 6.17, 9.794], [4.791, 5.529, 7.678], [2.671, 5.074, 12.048], [5.772, 10.351, 11.057], [1.972, 9.331, 7.694], [1.638, 6.504, 6.739], [8.249, 4.426, 10.672], [9.339, 8.961, 13.632], [5.486, 3.982, 11.604], [9.27, 1.555, 6.41], [6.573, 7.714, 5.668], [1.433, 7.709, 10.247], [0.367, 1.914, 6.133], [4.869, 4.063, 5.483], [5.872, 2.412, 11.655], [4.868, 2.918, 7.816], [9.285, 6.987, 6.128], [3.149, 9.836, 8.686], [6.579, 4.718, 12.543], [9.59, 3.572, 8.455], [6.321, 9.27, 5.195], [4.928, 1.117, 11.547], [9.541, 9.507, 8.037], [1.75, 10.474, 10.649], [3.066, 2.214, 5.895], [2.566, 5.408, 10.465], [0.346, 6.641, 5.737], [5.47, 5.198, 18.535], [9.017, 4.856, 18.467], [9.142, 3.4, 16.984], [3.777, 1.276, 21.099], [7.076, 9.106, 18.185], [9.026, 10.368, 20.62], [5.467, 10.336, 18.552], [7.275, 7.963, 22.634], [10.779, 2.26, 17.438], [6.758, 1.776, 15.246], [9.081, 6.186, 16.984], [7.462, 2.171, 17.174], [10.776, 6.524, 21.11], [3.772, 5.15, 22.584], [9.03, 3.859, 22.207], [9.172, 8.734, 16.801], [5.528, 9.111, 22.204], [5.647, 6.428, 17.009], [2.028, 7.64, 20.818], [5.525, 2.394, 20.814], [5.527, 7.642, 20.816], [3.774, 10.4, 22.567], [9.138, 0.889, 16.884], [9.044, 10.074, 18.46], [10.853, 6.263, 18.904], [10.7, 0.99, 18.989], [5.527, 1.554, 17.468], [2.004, 8.595, 17.05], [10.775, 7.962, 22.633], [3.777, 6.523, 21.11], [4.874, 10.041, 15.894], [2.049, 4.891, 18.431], [6.559, 10.038, 13.815], [7.485, 1.047, 18.94], [7.276, 6.526, 21.108], [3.563, 2.151, 17.154], [10.78, 2.709, 22.627], [1.95, 0.826, 17.035], [9.027, 9.114, 22.205], [9.263, 4.048, 13.033], [9.032, 5.118, 20.628], [2.031, 2.394, 20.808], [2.022, 10.366, 20.62], [3.988, 1.954, 15.216], [7.279, 10.406, 22.576], [10.73, 8.95, 18.805], [5.532, 10.367, 20.621], [10.781, 5.152, 22.585], [2.097, 9.957, 18.549], [3.777, 2.706, 22.634], [7.365, 6.321, 18.967], [3.978, 9.097, 18.566], [5.522, 5.116, 20.628], [5.526, 3.859, 22.209], [1.731, 6.008, 16.703], [7.277, 5.153, 22.578], [7.55, 8.115, 13.337], [7.47, 7.42, 17.063], [10.814, 7.558, 17.264], [3.665, 6.232, 18.983], [9.025, 7.643, 20.816], [10.778, 1.275, 21.101], [7.276, 2.712, 22.63], [2.027, 9.11, 22.205], [7.276, 1.277, 21.102], [3.779, 7.96, 22.636], [10.776, 10.404, 22.576], [9.028, 2.394, 20.814], [3.631, 1.055, 18.99], [1.889, 3.372, 16.948], [2.029, 3.858, 22.206], [2.027, 5.114, 20.625], [2.461, 6.298, 14.899], [0.718, 7.324, 14.756], [10.797, 3.744, 18.839], [3.762, 7.59, 17.49], [3.756, 7.37, 15.26], [5.434, 0.659, 14.666], [8.436, 6.509, 12.546], [7.052, 3.874, 18.226], [2.391, 9.918, 15.738], [9.514, 10.268, 15.341], [2.495, 2.889, 14.211], [1.21, 0.474, 13.139], [3.985, 3.877, 18.158], [2.592, 6.414, 12.977], [7.05, 7.458, 15.079], [5.446, 6.509, 15.171], [0.855, 9.987, 14.769]]}, "run_times": ["melt and quench of 2 cells with the learned potential PET-MAD, 64 runs (161 atoms): 2,026 to 5,312 s each on 4 vCPUs (AMD EPYC, Intel Xeon).", "r²SCAN relaxation, 128 runs (161 atoms): 101 to 1,311 s each on 16 vCPUs (AMD EPYC, Intel Xeon).", "HSE06 single point, 4 runs (161 atoms): 416 to 1,036 s each on 16 vCPUs (AMD EPYC, Intel Xeon)."]}